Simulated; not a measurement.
{"formula": "Ba2U2O7", "space_group": "Imma", "property": "Bader charges", "method": {"name": "r²SCAN+U (U = 1 eV on uranium), with Bader's analysis of the density", "program": "our DFT code", "known_error": "In our tests on over 100 crystals, our DFT code's and VASP's mean charges of an element differed by 0.01 e in the median, and by about 0.3 e at most, in perchlorates, where our DFT code's match a calculation with all the electrons."}, "notes": ["A Bader charge is not an oxidation state: in a salt it's usually smaller, and in an alloy it also counts how the atoms share the space.", "Our own script averages the atoms' charges, and gives any maximum of the density on a bond between two like atoms of a non-metal or metalloid to those atoms.", "The values leave out spin–orbit coupling.", "The remaining notes are on the crystal's structure and ground state.", "The ground state's moments on uranium are the spins alone, without the orbital moments that spin–orbit coupling brings. The real moments on uranium, and their order, may be quite different, or they may vanish.", "In our tests on UO₂, CeO₂ and CeF₃, the gap in r²SCAN+U was about 1 to 3 eV too narrow (against the measured gaps in Chen and Kaltsoyannis, J. Phys. Chem. C 126, 11426, 2022; Lukens et al., Chemical Science, 2023; and Itoh et al., Journal of Luminescence, 2009).", "With spin–orbit coupling a gap in r²SCAN+U is usually too narrow, so it needn't be nearer the real one than the gap without.", "r²SCAN+U can choose the wrong magnetic order, or give one to a crystal that really has none."], "caution": "The crystal's structure or ground state is in some doubt; see the notes after the results.", "values": {"mean_charges_e": {"Ba": 1.61, "U": 2.83, "O": -1.27}, "mean_basin_volumes_Å3": {"Ba": 24.8, "U": 15.7, "O": 15.7}}, "structure": {"cell": {"a": 8.188, "b": 11.339, "c": 8.224}, "sites": [["Ba", "4a", 0, 0, 0], ["Ba", "4c", 0.25, 0.25, 0.25], ["U", "4b", 0, 0, 0.5], ["U", "4d", 0.25, 0.25, 0.75], ["O", "4e", 0, 0.25, 0.8391], ["O", "8h", 0, 0.0933, 0.2844], ["O", "16j", 0.2046, 0.119, 0.567]], "relaxed_in": "r²SCAN+U (U = 1 eV on uranium)", "starting_structure": "a calculated one from the Materials Project"}, "ground_state": {"method": "r²SCAN+U", "program": "our DFT code", "energy_above_hull_meV_per_atom": 0, "magnetic_order": "ferrimagnetic", "kind_of_order_is_decided_in_this_method": false}, "notes_on_the_results": {"notes": ["The remaining notes are on the crystal's structure and ground state.", "The magnetic order is undecided, since the lowest states are too close to rank with confidence. Its opposed U moments are equal, as in an antiferromagnet, and it counts as ferrimagnetic only because no symmetry relates their sites."]}, "run_times": {"this_property": ["Our DFT code, r²SCAN+U single point with Bader charges (22 atoms, 5×5×5 k-mesh, spin-polarised): 73 s on 16 vCPUs (AMD EPYC)."]}}